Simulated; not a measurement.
{"formula": "RuAs2", "space_group": "Pnnm", "property": "relaxed structure and ground state", "method": {"name": "r²SCANh", "program": "dft", "in_general": "The crystal is relaxed with density functional theory in a plane-wave PAW code, using r²SCANh, a hybrid of r²SCAN with a tenth of exact exchange, with spin. DFT starts from a learned potential's guess (PET-MAD or PET-OMat) where that lies near the starting structure, and from the starting structure too where the guess goes far. A few collinear magnetic orders are tried wherever a moment survives, and the relaxation keeps the starting symmetry unless such an order lowers it. All this is at 0 K, for perfectly ordered crystals, without zero-point energy, spin–orbit coupling, a Hubbard U or long-range dispersion forces. Here r²SCAN relaxes each crystal first and searches its magnetic orders. r²SCANh then relaxes it again on a coarser k-mesh, and its energy is corrected to the usual mesh by the change that r²SCAN shows between the two. That leaves an error of about 2 meV per atom in an insulator, and up to 20 in a metal. Where both functionals give a crystal no moments and a gap of over 0.15 eV, and r²SCAN shows that the coarser mesh displaces its structure, that is corrected in the same way."}, "structure": {"cell": {"a": 5.414, "b": 6.185, "c": 2.984}, "sites": [["Ru", "2a", 0, 0, 0], ["As", "4g", 0.1707, 0.3671, 0]], "relaxed_in": "r²SCANh", "starting_structure": "a measured one from the Crystallography Open Database", "before_relaxation": {"space_group": "Pnnm", "cell": {"a": 5.428, "b": 6.183, "c": 2.968}, "sites": [["Ru", "2a", 0, 0, 0], ["As", "4g", 0.17, 0.3666, 0]]}}, "values": {"volume_Å3_per_atom": 16.65, "density_g_per_cm3": 8.34, "formation_energy_eV_per_atom": -0.528, "band_gap_eV": 1.0, "least_direct_gap_eV": 1.51, "magnetic_order": "none"}, "measured": ["Measured at an unlisted temperature: a = 5.428 Å, b = 6.183 Å and c = 2.968 Å (Acta Chemica Scandinavica A 31, 253, 1977; COD 9009914). The relaxed volume is 0.3% larger. In the measured cell, the relaxed fractional coordinates put every atom within 0.01 Å of its measured place."], "notes_on_the_results": {"notes": ["Relaxed RuAs₂: space group Pnnm, 6 atoms in the primitive cell, 16.65 Å³ per atom, 8.34 g/cm³", "Neighbours: Ru has 6 As (2 at 2.45 and 4 at 2.47 Å) and 2 Ru at 2.98 Å [RuAs₆ octahedron, angles 74 to 106°]. As has 3 Ru (1 at 2.45 and 2 at 2.47 Å) and 1 As at 2.47 Å.", "Formation energy: −0.528 eV per atom, from hcp Ru (space group P6_3/mmc) and grey As (space group R-3m).", "Magnetism: no moments. No lower state with moments came from a search in r²SCAN, or from a start with high spins in r²SCANh.", "r²SCAN had relaxed the crystal to 16.86 Å³ per atom.", "Band gap (r²SCANh): 1.00 eV, indirect, from a point near k = (0.5, 0.5, 0.15) to a point near k = (0, 0, 0.25). The least direct gap is 1.51 eV, at a point near k = (0, 0.24, 0.25). On this structure r²SCAN's gap is 0.57 eV, and its least direct gap is 0.96 eV. Here k is in the reciprocal axes of the conventional cell."]}, "run_times": {"this_calculation": ["r²SCAN single point, 5 runs (6 atoms): from 3 s (72 k-points) to 7 s (480 k-points) on 4 vCPUs (AMD EPYC), summing to 27 s.", "r²SCAN relaxation (6 atoms, 168 k-points, 6 steps): 7 s on 4 vCPUs (AMD EPYC).", "r²SCANh single point, 3 runs (6 atoms): from 13 s (225 k-points) to 37 s (72 k-points) on 16 vCPUs, summing to 70 s.", "r²SCANh single point (6 atoms, 72 k-points, spin-polarised): 51 s on 16 vCPUs (Intel Xeon).", "r²SCANh relaxation (6 atoms, 72 k-points, 6 steps): 19 s on 16 vCPUs (AMD EPYC).", "r²SCAN single point with band energies, 4 runs (6 atoms, 224 k-points): from 4 s (bands at 10 k-points) to 8 s (bands at 228 k-points) on 4 vCPUs (AMD EPYC), summing to 22 s.", "r²SCANh single point with band energies (6 atoms, 225 k-points, bands at 8 k-points): 17 s on 16 vCPUs (AMD EPYC).", "Together these used 46 vCPU-minutes."]}}